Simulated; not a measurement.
{"formula": "Ag2OsBr6", "space_group": "R-3", "property": "altermagnetism and spin splitting", "method": {"name": "r²SCAN+rVV10", "program": "dft", "known_error": "Its classing of a given order agreed with a second analysis for all 137 antiferromagnets in our tests, so it is as sure as the calculated order and structure."}, "notes": ["These values belong to the calculated collinear order, which may well not be the real one, and another order would have others.", "The values leave out spin–orbit coupling.", "The remaining notes are on the crystal's structure and ground state.", "Without a U, the gap in r²SCAN+rVV10 of a compound with moments on an open d shell can be several times too narrow.", "The magnetic orders were compared without spin–orbit coupling, which is strong on Os, and can change which is lowest.", "r²SCAN+rVV10 can choose the wrong magnetic order, or give one to a crystal that really has none."], "caution": "The crystal's structure or ground state is in some doubt; see the notes after the results.", "values": {"is_altermagnet": false, "largest_spin_moment_within_a_sphere_μB": 1.14}, "structure": {"cell": {"a": 6.862, "c": 17.364}, "sites": [["Ag", "6c", 0, 0, 0.3075], ["Os", "3a", 0, 0, 0], ["Br", "18f", 0.0307, 0.3104, 0.0829]], "relaxed_in": "r²SCAN+rVV10", "starting_structure": "a calculated one, made by putting other elements into a structure from the Materials Project or the Crystallography Open Database and relaxing it with the learned potential PET-OMat"}, "ground_state": {"method": "r²SCAN+rVV10", "program": "dft", "energy_above_hull_meV_per_atom": 2, "magnetic_order": "antiferromagnetic"}, "notes_on_the_results": {"notes": ["In the calculated order, spins are opposed in 2/3 of the Os–Os pairs at 6.86 Å and in 2/3 at 7.01 Å. The real crystal's pattern can be another.", "It isn't an altermagnet, since a translation takes one spin's atoms to the other's, which makes the two spins' bands the same at every k-point. None of the orders that were searched is one.", "The remaining notes are on the crystal's structure and ground state.", "The crystal's relaxation moved far from the starting structure.", "In its magnetic order, a distortion strains the crystal by up to 0.5% and shifts atoms by up to 0.04 Å, which is averaged out in the structure that is given."]}}